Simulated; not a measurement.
{"formula": "SiN2", "space_group": "Pa-3", "property": "lattice thermal conductivity", "of": {"temperature_K": 300}, "method": {"name": "the phonons' Boltzmann equation with three-phonon, four-phonon and isotope scattering, and wave-like tunnelling between branches, on forces from r²SCAN", "program": "Our DFT code, phono3py 4.13 and FourPhonon 1.3, with our own scripts for the force constants", "known_error": "In our test of r²SCAN near 300 K on 44 crystals that are bonded in three dimensions, it lay typically 13% above single crystals' measured values and 50% above polycrystals', and one in ten was off by a factor of 2."}, "notes": ["The conductivity is a mean over directions, for the perfect lattice as it is at 0 K, whether or not that survives to this temperature.", "The force constants were fitted to the forces in 62 randomly displaced supercells, with Born charges found by perturbation theory in our DFT code with r²SCAN.", "The strongest bonds set the cubic forces' share, which says little of a loosely held atom.", "The carriers' medians are weighted by the heat that each mode carries, and that of the free path needn't be the product of the other two. These medians follow whichever modes still carry the heat, so more scattering can raise them.", "Branches are counted from the lowest at each wavevector.", "The phonons' mesh has 729 wavevectors, and a listed mode's share of the heat is that of all its equivalent wavevectors together. The modes nearest Γ also stand for the longer waves that the mesh misses, so their shares, and those of the lowest frequencies, depend on the mesh.", "The grains' walls are taken to scatter every phonon.", "Wavevectors q are in the reciprocal axes of the conventional cell.", "The remaining notes are on the crystal's structure and ground state.", "The gap in r²SCAN is typically 20 to 30% too narrow, by our tests."], "structure": {"cell": {"a": 4.44}, "sites": [["Si", "4a", 0, 0, 0], ["N", "8c", 0.4043, 0.4043, 0.4043]], "relaxed_in": "r²SCAN", "starting_structure": "a calculated one from the Open Quantum Materials Database"}, "values": {"conductivity_W_per_m_K": 220, "isotopically_pure_conductivity_W_per_m_K": 230, "conductivity_in_100_nm_grains_W_per_m_K": 79, "lattice_thermal_diffusivity_mm2_per_s": 81, "isochoric_heat_capacity_MJ_per_m3_K": 2.68, "heat_carriers": {"median_free_path_nm": 180, "median_speed_km_per_s": 8.6, "median_lifetime_ps": 19, "percent_of_heat_capacity_that_carries_half_the_heat": 2.1}, "frequency_below_which_heat_is_carried_cm-1": {"50%": 261, "90%": 545}, "percent_of_heat_by_frequency_cm-1": {"0 to 100": 15, "100 to 200": 24, "200 to 300": 20, "300 to 400": 18, "400 to 500": 8, "500 to 600": 9, "600 to 700": 5, "over 700": 1}, "percent_of_heat_by_branch": {"1": 21, "2": 35, "3": 20, "4": 3, "5": 2, "6": 1, "7 to 36": 20}, "modes_that_carry_the_most_heat": [{"branch": 1, "at": "q = (1/9, 0, 0)", "equivalent_wavevectors": 6, "frequency_cm-1": 81, "speed_km_per_s": 9.5, "lifetime_ps": 260, "percent_of_heat": 7.6}, {"branch": 2, "at": "q = (1/9, 0, 0)", "equivalent_wavevectors": 6, "frequency_cm-1": 81, "speed_km_per_s": 9.5, "lifetime_ps": 250, "percent_of_heat": 7.6}, {"branch": 2, "at": "q = (1/9, 1/9, 0)", "equivalent_wavevectors": 12, "frequency_cm-1": 114, "speed_km_per_s": 9.5, "lifetime_ps": 130, "percent_of_heat": 6.5}, {"branch": 3, "at": "q = (1/9, 1/9, 0)", "equivalent_wavevectors": 12, "frequency_cm-1": 166, "speed_km_per_s": 14, "lifetime_ps": 35, "percent_of_heat": 3.5}, {"branch": 3, "at": "q = (1/9, 0, 0)", "equivalent_wavevectors": 6, "frequency_cm-1": 113, "speed_km_per_s": 13, "lifetime_ps": 48, "percent_of_heat": 2.8}, {"branch": 3, "at": "q = (2/9, 1/9, 1/9)", "equivalent_wavevectors": 24, "frequency_cm-1": 283, "speed_km_per_s": 13, "lifetime_ps": 20, "percent_of_heat": 2.5}, {"branch": 3, "at": "q = (1/9, 1/9, 1/9)", "equivalent_wavevectors": 8, "frequency_cm-1": 207, "speed_km_per_s": 14, "lifetime_ps": 33, "percent_of_heat": 2.0}, {"branch": 2, "at": "q = (2/9, 1/9, 0)", "equivalent_wavevectors": 12, "frequency_cm-1": 177, "speed_km_per_s": 8.9, "lifetime_ps": 56, "percent_of_heat": 1.9}], "heat_capacity_weighted_anharmonic_linewidth_percent_of_frequency": 0.14, "cubic_forces_at_classical_thermal_displacements_percent_of_harmonic": 8, "four_phonon_percent_of_heat_carrying_phonons_scattering": 2, "tunnelling_percent_of_conductivity": 0}, "ground_state": {"method": "r²SCAN", "program": "our DFT code", "energy_above_hull_meV_per_atom": 375, "magnetic_order": "none"}, "repeats": [{"of": "the phonons' Boltzmann equation", "report": ["Lattice thermal conductivity at 300 K: 216 W/(m K), as a mean over directions. phono3py solved the phonons' Boltzmann equation with three-phonon and isotope scattering, and FourPhonon's rates of four-phonon scattering. The force constants were fitted to the forces of VASP's r²SCAN in 62 randomly displaced supercells, with Born charges found by perturbation theory in our DFT code with r²SCAN. VASP repeated the displaced supercells, on our DFT code's structure, and its restoring forces differ by 0.3%. The whole fit was made again, to its forces alone.", "The heat capacity is 2.68 MJ/(m³ K). In displacements as large as classical thermal motion's, the cubic forces are 8% of the harmonic ones. The strongest bonds set that figure, which says little of a loosely held atom. Over all the modes, most of which carry little heat, the phonons' widths are on average 0.1% of their frequencies. Four-phonon collisions make 2% of the scattering of those that carry the heat.", "Half of the heat is carried by phonons below 259 cm⁻¹, and nine tenths below 542, in a spectrum that reaches 1017 and whose widest gap runs from 906 to 991. Half is carried by free paths of over 200 nm, in modes that hold 2.0% of the heat capacity. Half is carried by phonons that are faster than 8.7 km/s, and half by those that live longer than 20 ps. These medians follow whichever modes still carry the heat, so more scattering can raise them.", "It would be 3% higher without four-phonon scattering, 8% higher with one isotope of each element, and 3% lower by relaxation times, which treat every collision as resisting the flow. Tunnelling between modes gives under 0.5% of it. Our own correction for the longest sound waves, which phono3py's mesh samples poorly, gives 13% of it. In grains of 100 nm, whose walls scatter every phonon, it is 78.1 W/(m K), or 36% as much.", "Any Born charges are our DFT code's, and the same programs solved the Boltzmann equation for both."], "run_times": {"this_calculation": ["phono3py and FourPhonon, phonon Boltzmann transport with three-phonon scattering and randomly sampled four-phonon processes, after a fit of force constants to given forces (12 atoms, 729 three-phonon q-points): 78 s on 16 vCPUs (Intel Xeon)."]}}], "notes_on_the_results": {"notes": ["The conductivity would be 2% higher without four-phonon scattering, and 3% lower in the relaxation-time approximation.", "Our own correction for the longest sound waves, which phono3py's mesh samples poorly, gives 13% of the conductivity.", "A separate calculation of its harmonic spectrum, by frozen waves, found no imaginary mode at its own wavevectors."]}, "run_times": {"this_property": ["Our DFT code, r²SCAN single point, 56 runs: from 4 s (36 atoms, 2×2×2 k-mesh) to 14 s (60 atoms, 9 k-points) on 4 vCPUs (AMD EPYC), summing to 8.3 min.", "Our DFT code, r²SCAN single point, 10 runs (60 atoms): from 6 s (12 k-points) to 10 s (16 k-points) on 16 vCPUs (AMD EPYC), summing to 72 s.", "Our DFT code, r²SCAN DFPT permittivity and Born charges with their ground state (12 atoms, 5×5×5 k-mesh, 5×5×5 k-mesh for the density and further k-points of its own for the field's response): 10 s on 4 vCPUs (AMD EPYC).", "phono3py and FourPhonon, phonon Boltzmann transport with three-phonon scattering and randomly sampled four-phonon processes, after a fit of force constants to given forces (12 atoms, 729 three-phonon q-points): 2.0 min on 16 vCPUs (AMD EPYC)."]}}